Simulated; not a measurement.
{"formula": "CuCr2(P2O7)2", "space_group": "P2_1/c", "property": "refractive index and optical absorption", "method": {"name": "r²SCAN+U by independent particles, moved to HSE06's gap, without excitons, local fields, phonons or spin–orbit coupling", "program": "dft", "known_error": "We have no test on magnets, and in our tests on 54 other crystals with direct gaps over 1.2 eV, it missed the refractive index measured below the gap by 3% on average."}, "notes": ["The onsets share the error of HSE06's gap. In our tests on 44 magnetic insulators of 3d metals, HSE06 missed the measured gap, mostly an edge of absorption, by 0.7 eV on average, and was usually too wide.", "The remaining notes are on the crystal's structure and ground state.", "r²SCAN+U can choose the wrong magnetic order, or give one to a crystal that really has none."], "caution": "Some of these results are doubtful; see the notes after them.", "structure": {"cell": {"a": 6.564, "b": 5.139, "c": 16.539, "beta": 111.19}, "sites": [["Cu", "2a", 0, 0, 0], ["Cr", "4e", 0.2111, 0.2449, 0.8841], ["P", "4e", 0.1144, 0.2531, 0.6698], ["P", "4e", 0.4564, 0.2235, 0.5966], ["O", "4e", 0.0225, 0.539, 0.8859], ["O", "4e", 0.0448, 0.5184, 0.621], ["O", "4e", 0.1226, 0.2215, 0.2603], ["O", "4e", 0.2613, 0.1996, 0.0127], ["O", "4e", 0.3591, 0.222, 0.6726], ["O", "4e", 0.3646, 0.5794, 0.3798], ["O", "4e", 0.4756, 0.0526, 0.4108]], "relaxed_in": "r²SCAN+U (U = 1 eV on Cr)", "starting_structure": "a guess, made by putting other elements into another crystal's structure, and relaxing or resizing it with learned potentials"}, "values": {"refractive_index_at_long_wavelengths": 1.67, "electronic_permittivity": 2.8, "refractive_index_at_589_nm": 1.69, "refractive_index_at_589_nm_by_polarisation": {"along b": 1.68, "nearly perpendicular to the bc plane": 1.68, "at 9° from c": 1.72}, "birefringence_at_long_wavelengths": 0.028, "birefringence_at_589_nm": 0.034, "abbe_number": 41, "onset_of_direct_absorption_at_1_per_μm_eV": 3.85, "onset_above_band_gap_eV": 0.1, "onset_of_direct_absorption_at_10_per_μm_eV": 4.11, "direct_absorption_at_589_nm_per_μm": 0, "efficiency_of_an_ideal_solar_cell_0.5_μm_thick_by_direct_absorption_percent": 0.2}, "ground_state": {"method": "r²SCAN+U", "program": "dft", "energy_above_hull_meV_per_atom": 0, "magnetic_order": "antiferromagnetic"}, "notes_on_the_results": {"notes": ["Every transition is moved up by 2.16 eV, which makes the least direct gap 3.75 eV, as in HSE06. That is also its band gap.", "The transition across r²SCAN+U's least direct gap is forbidden or nearly so: its Kane energy 2|p|²/m is under 0.01 eV. No transition at that point up to 3.0 eV higher has a mean Kane energy of 1 eV.", "The polarisations' onsets lie close together: their spread, from where one reaches 1 per μm to where all do, is 0.06 eV.", "Up to 11 eV, the mean ε₂, smoothed by 0.1 eV, has peaks of 0.54 at 4.1 eV, 0.40 at 5.4 eV, 1.8 at 7.8 eV and 1.8 at 8.7 eV.", "The shift exceeds the gap that it corrects, so the strength of the absorption near the edge is uncertain. Where that absorption is strong, the index is uncertain too, even at long wavelengths. In a magnet one shift for all transitions is crude, and those within an ion's own shell, which colour many such crystals, are missing.", "The remaining notes are on the crystal's structure and ground state.", "The crystal has moments on Cu, which has no U, and in our tests on such compounds the gap in r²SCAN+U was typically a third of HSE06's."]}, "run_times": {"this_property": ["HSE06 single point with band energies (84 atoms, 4 k-points, bands at 8 k-points, spin-polarised): 2.5 min on 32 vCPUs (AMD EPYC).", "r²SCAN+U single point with independent-particle optics (84 atoms, 40 k-points, 20-point k-mesh for the optics, 573 bands, k·p interpolation between the k-points, spin-polarised): 4.3 min on 16 vCPUs (AMD EPYC).", "r²SCAN+U single point with independent-particle optics (84 atoms, 40 k-points, 1 k-point for the optics, 154 empty bands, spin-polarised): 4.4 min on 16 vCPUs (AMD EPYC).", "Together these used 3.6 vCPU-hours."]}}